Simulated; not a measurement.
{"material": "MoSi₂N₄ on SnS₂", "family": "stacked monolayers of unlike semiconductors", "design": {"first": "SnS2", "second": "MoSi2N4"}, "what": "The band offsets of one monolayer on another. The barrier for an electron is the second sheet's conduction edge less the first's, and for a hole the first's valence edge less the second's. Where a sheet's two faces are of different elements, the one named last faces the other sheet. A polar sheet's free structure may be given either way up. No sheet's stability was tested. Structures are Cartesian, in Å.", "method": "Each free sheet is relaxed in r²SCAN+rVV10 within its structure type, after a rough relaxation in PBEsol. Its band edges against the vacuum are HSE06's, with r²SCAN's shift by spin–orbit coupling. A slightly strained common cell, relaxed in r²SCAN+rVV10, adds the dipole that joining makes. It stands for a twisted or incommensurate stack, on which the spacing and binding depend. The sheets' mixing of states and screening of each other are left out, as are excitons, and an alloy is one ordered cell. All is in VASP, without spin polarisation.", "check_against_measurements": {"summary": "No barrier for electrons was scored against a measurement in this family. Five between dichalcogenides of Mo, W or Pt were missed by 0.07 eV on average (Baranowski 2017, Li 2021, Catanzaro 2023, Zhao 2024, Zhang 2025). The one that was found for another sheet, from MoS₂ into BN, is converted from two measurements for holes that disagree (Xing 2020, Huberich 2026), and the calculation is 1.3 eV under their mean. The barrier for holes failed its check, mostly through doubtful measurements that it missed by up to 2.8 eV, as from WSe₂ into SnS₂ (Zribi 2019). It was 0.4 to 0.5 eV too small into BN from three dichalcogenides (Ulstrup 2019, Sushko 2020, Magorrian 2022), and 0.4 too large from MoSe₂ into PbI₂ (Xiao 2020). From WS₂ into GaS it is 0.97 eV, against 0.58 for stoichiometric GaS and 0.92 for a sulphur-poor film (Lu 2021). The least change below is a guess from those misses. No binding energy was checked.", "properties": {"barrier for electrons": {"bar": "unchecked", "least_change_taken_as_resolved": "0.6 eV"}}, "failed": {"barrier for holes": "an error in a change of 1.12 eV, against a bar of 0.35 and 1.07 for predicting no change, mostly through three doubtful measurements among nine"}}, "first": {"name": "SnS2", "formula": "SnS2", "structure_type": "octahedra, like CdI₂", "edges_against_the_facing_vacuum_eV": {"r2SCAN": {"valence": -7.094, "conduction": -5.125}, "HSE06": {"valence": -7.396, "conduction": -4.936}, "HSE06_with_spin_orbit_shift": {"valence": -7.391, "conduction": -4.934}}, "edges_in_this_cell's_zone": ["0.28 Å⁻¹ from Γ", "M"], "gap_eV": 2.457, "least_direct_gap_eV": 2.74, "vacuum_rise_from_far_to_facing_side_eV": 0.0, "before_relaxing": {"symbols": ["S", "Sn", "S"], "cell": [[3.4892, 0.0, 0.0], [-1.7446, 3.021736, 0.0], [0.0, 0.0, 16.753491]], "positions": [[-0.0, 2.014491, 7.0], [0.0, 0.0, 8.376745], [1.7446, 1.007245, 9.753491]]}, "relaxed": {"symbols": ["S", "Sn", "S"], "cell": [[3.656027, 0.0, 0.0], [-1.828014, 3.166213, 0.0], [0.0, 0.0, 16.933342]], "positions": [[-0.0, 2.110808, 7.0], [-0.0, 0.0, 8.466671], [1.828014, 1.055404, 9.933342]]}}, "second": {"name": "MoSi2N4", "formula": "MoSi2N4", "structure_type": "seven planes, like MoSi₂N₄", "edges_against_the_facing_vacuum_eV": {"r2SCAN": {"valence": -5.444, "conduction": -3.516}, "HSE06": {"valence": -5.892, "conduction": -3.493}, "HSE06_with_spin_orbit_shift": {"valence": -5.893, "conduction": -3.497}}, "edges_in_this_cell's_zone": ["Γ", "K"], "gap_eV": 2.396, "least_direct_gap_eV": 2.538, "vacuum_rise_from_far_to_facing_side_eV": -0.0, "before_relaxing": {"symbols": ["N", "Si", "N", "Mo", "N", "Si", "N"], "cell": [[2.9484, 0.0, 0.0], [-1.4742, 2.553389, 0.0], [0.0, 0.0, 21.283563]], "positions": [[1.4742, 0.85113, 7.0], [0.0, 1.70226, 7.643982], [0.0, 1.70226, 9.463982], [0.0, 0.0, 10.641782], [0.0, 1.70226, 11.819581], [0.0, 1.70226, 13.639581], [1.4742, 0.85113, 14.283563]]}, "relaxed": {"symbols": ["N", "Si", "N", "Mo", "N", "Si", "N"], "cell": [[2.891217, 0.0, 0.0], [-1.445609, 2.503867, 0.0], [0.0, 0.0, 20.957404]], "positions": [[1.445609, 0.834622, 7.0], [0.0, 1.669245, 7.495911], [0.0, 1.669245, 9.231317], [0.0, -0.0, 10.478702], [0.0, 1.669245, 11.726088], [0.0, 1.669245, 13.461494], [1.445609, 0.834622, 13.957404]]}}, "alignment": "type II, with electrons in SnS₂ and holes in MoSi₂N₄, 1.05 eV apart", "barriers_from_first_into_second_eV": {"electron": 1.348, "hole": -1.409}, "stack": {"principal_strains": [[0.0233, 0.0233], [-0.0218, -0.0218]], "spacing_A": 3.365, "rigid_binding_meV_per_A2": 16.06, "rise_of_second_sheet_by_the_dipole_eV": -0.088, "before_relaxing": {"symbols": ["S", "Sn", "S", "S", "Sn", "S", "S", "Sn", "S", "S", "Sn", "S", "N", "Si", "N", "Mo", "N", "Si", "N", "N", "Si", "N", "Mo", "N", "Si", "N", "N", "Si", "N", "Mo", "N", "Si", "N", "N", "Si", "N", "Mo", "N", "Si", "N", "N", "Si", "N", "Mo", "N", "Si", "N", "N", "Si", "N", "Mo", "N", "Si", "N", "N", "Si", "N", "Mo", "N", "Si", "N"], "cell": [[7.482649, 0.0, 0.0], [-3.741325, 6.480165, 0.0], [0.0, 0.0, 27.085746]], "positions": [[-0.0, 2.160054, 7.0], [0.0, 0.0, 8.466671], [1.870663, 1.080027, 9.933342], [-1.870663, 5.400137, 7.0], [-1.870663, 3.240083, 8.466671], [-0.0, 4.32011, 9.933342], [3.741324, 2.160054, 7.0], [3.741324, 0.0, 8.466671], [5.611987, 1.080027, 9.933342], [1.870662, 5.400137, 7.0], [1.870662, 3.240083, 8.466671], [3.741324, 4.32011, 9.933342], [4.051324, 2.330056, 20.085746], [4.585799, 0.787159, 19.589835], [4.585799, 0.787159, 17.854429], [5.654749, 2.021476, 16.607044], [4.585799, 0.787159, 15.359658], [4.585799, 0.787159, 13.624252], [4.051324, 2.330056, 13.128342], [1.913424, 4.181532, 20.085746], [2.447899, 2.638634, 19.589835], [2.447899, 2.638634, 17.854429], [3.516849, 3.872952, 16.607044], [2.447899, 2.638634, 15.359658], [2.447899, 2.638634, 13.624252], [1.913424, 4.181532, 13.128342], [1.378949, 1.404318, 20.085746], [-1.827901, 6.341586, 19.589835], [-1.827901, 6.341586, 17.854429], [2.982374, 1.095738, 16.607044], [-1.827901, 6.341586, 15.359658], [-1.827901, 6.341586, 13.624252], [1.378949, 1.404318, 13.128342], [-0.224476, 6.033007, 20.085746], [0.309999, 4.49011, 19.589835], [0.309999, 4.49011, 17.854429], [1.378949, 5.724427, 16.607044], [0.309999, 4.49011, 15.359658], [0.309999, 4.49011, 13.624252], [-0.224476, 6.033007, 13.128342], [-0.758951, 3.255794, 20.085746], [-0.224476, 1.712896, 19.589835], [-0.224476, 1.712896, 17.854429], [0.844474, 2.947214, 16.607044], [-0.224476, 1.712896, 15.359658], [-0.224476, 1.712896, 13.624252], [-0.758951, 3.255794, 13.128342], [6.189224, 0.47858, 20.085746], [2.982373, 5.415848, 19.589835], [2.982373, 5.415848, 17.854429], [0.31, 0.17, 16.607044], [2.982373, 5.415848, 15.359658], [2.982373, 5.415848, 13.624252], [6.189224, 0.47858, 13.128342], [4.585798, 5.107269, 20.085746], [5.120273, 3.564372, 19.589835], [5.120273, 3.564372, 17.854429], [-1.293426, 4.798689, 16.607044], [5.120273, 3.564372, 15.359658], [5.120273, 3.564372, 13.624252], [4.585798, 5.107269, 13.128342]]}, "relaxed": {"symbols": ["S", "Sn", "S", "S", "Sn", "S", "S", "Sn", "S", "S", "Sn", "S", "N", "Si", "N", "Mo", "N", "Si", "N", "N", "Si", "N", "Mo", "N", "Si", "N", "N", "Si", "N", "Mo", "N", "Si", "N", "N", "Si", "N", "Mo", "N", "Si", "N", "N", "Si", "N", "Mo", "N", "Si", "N", "N", "Si", "N", "Mo", "N", "Si", "N", "N", "Si", "N", "Mo", "N", "Si", "N"], "cell": [[7.482649, 0.0, 0.0], [-3.741325, 6.480165, 0.0], [0.0, 0.0, 27.264309]], "positions": [[0.000562, 2.160172, 7.001996], [-7.6e-05, -0.000427, 8.435613], [1.874118, 1.076652, 9.8695], [-1.871185, 5.398727, 7.001207], [5.611385, 3.239733, 8.435622], [0.001234, 4.321607, 9.873398], [3.74093, 2.160678, 7.0], [3.740943, 0.00025, 8.435115], [5.610286, 1.083947, 9.871031], [1.870845, 5.401113, 7.001146], [1.871471, 3.240846, 8.43552], [3.738054, 4.318399, 9.873346], [4.051308, 2.329981, 20.263674], [4.586086, 0.786862, 19.742828], [4.585648, 0.786612, 18.013516], [5.654242, 2.021561, 16.749754], [4.585136, 0.787759, 15.485304], [4.586358, 0.786416, 13.754791], [4.05098, 2.329464, 13.232545], [1.913357, 4.181891, 20.263452], [2.448113, 2.639337, 19.742838], [2.447731, 2.638942, 18.013792], [3.516888, 3.873113, 16.749868], [2.448404, 2.639419, 15.486003], [2.448234, 2.638928, 13.756103], [1.913807, 4.181016, 13.232523], [1.379335, 1.404784, 20.263411], [-1.828204, 6.341937, 19.742933], [-1.827974, 6.341721, 18.013798], [2.982281, 1.096016, 16.749454], [-1.826903, 6.341603, 15.486516], [-1.827144, 6.342683, 13.756785], [1.377191, 1.405784, 13.244401], [-0.22474, 6.033309, 20.263566], [0.309431, 4.490365, 19.743174], [0.309604, 4.490401, 18.013705], [1.378745, 5.72445, 16.748705], [0.310069, 4.490741, 15.483121], [0.3093, 4.489199, 13.751536], [-0.224674, 6.033887, 13.232099], [-0.758916, 3.255853, 20.26345], [-0.223909, 1.713147, 19.743162], [-0.224567, 1.713163, 18.014122], [0.844316, 2.94784, 16.749124], [-0.225579, 1.713684, 15.488272], [-0.225472, 1.711923, 13.759497], [-0.760377, 3.25295, 13.235083], [6.189545, 0.478554, 20.263644], [2.982866, 5.415839, 19.74351], [2.982482, 5.416014, 18.014063], [0.310012, 0.170143, 16.749698], [2.982584, 5.415169, 15.486479], [2.983499, 5.413722, 13.756854], [6.191133, 0.475806, 13.241905], [-2.896578, 5.107305, 20.264309], [5.12037, 3.564259, 19.742795], [5.12042, 3.564515, 18.014085], [-1.29331, 4.798586, 16.748832], [5.1192, 3.564091, 15.485191], [5.120067, 3.563976, 13.755079], [-2.894577, 5.108432, 13.238009]]}}, "run_times": ["r²SCAN+rVV10 relaxation of a free sheet in VASP, on 9×9 k-points (3 atoms): 256 s on 16 vCPUs (AMD EPYC).", "r²SCAN and HSE06 bands of a free sheet in VASP, on 18×18 k-points, 2 runs (3 to 7 atoms): 174 to 652 s each on 16 vCPUs (AMD EPYC, Intel Xeon).", "r²SCAN bands of a free sheet with spin–orbit coupling in VASP, on 36×36 k-points, 2 runs (3 to 7 atoms): 240 to 865 s each on 16 vCPUs (AMD EPYC, Intel Xeon).", "r²SCAN+rVV10 relaxation of a free sheet in VASP, on 11×11 k-points (7 atoms): 274 s on 16 vCPUs (AMD EPYC).", "r²SCAN+rVV10 search for the stack's spacing in VASP, on 3×3 k-points (61 atoms): 2,472 s on 16 vCPUs (AMD EPYC).", "r²SCAN+rVV10 relaxation of the stack in VASP, on 3×3 k-points (61 atoms): 1,596 s on 16 vCPUs (AMD EPYC).", "r²SCAN+rVV10 energy and dipole of the stack in VASP, on 3×3 k-points (61 atoms): 813 s on 16 vCPUs (AMD EPYC).", "r²SCAN+rVV10 energy and dipole of the stack's lower sheet in VASP, on 3×3 k-points (12 atoms): 100 s on 16 vCPUs (AMD EPYC).", "r²SCAN+rVV10 energy and dipole of the stack's upper sheet in VASP, on 3×3 k-points (49 atoms): 377 s on 16 vCPUs (AMD EPYC)."]}